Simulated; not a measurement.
{"formula": "V3B4", "space_group": "Immm", "property": "lattice thermal conductivity", "of": {"temperature_K": 600}, "method": {"name": "the phonons' Boltzmann equation with three-phonon, four-phonon and isotope scattering but none by electrons, and wave-like tunnelling between branches, on forces from r²SCAN", "program": "The DFT code, phono3py 4.13 and FourPhonon 1.3, with our own scripts for the force constants", "known_error": "In our test on six metals, against the lattice's part in published calculations that have the electrons' scattering, three came within 15% and three were about 2 to 4 times too high, and four carbides and nitrides that we checked for their high values were 4 to 9 times too high."}, "notes": ["The conductivity is a mean over directions, for the perfect lattice as it is at 0 K, whether or not that survives to this temperature.", "The force constants were fitted to the forces in 148 randomly displaced supercells, without the long-range forces of Born charges, which need a gap.", "In r²SCAN the crystal has no gap, or one of under 0.1 eV. Heat that electrons carry, which is most of a good metal's, is left out, and so is their scattering of phonons. In our test, InAs, InSb and black phosphorus, whose calculated gaps are under 0.1 eV, came within 13% of their measured conductivities. Cu, TiC and θ-TaN came within 15% of the lattice's part in published calculations that have that scattering, but W was 4 times as high. Al was about 2 to 3.5 times as high as published even without it.", "The strongest bonds set the cubic forces' share, which says little of a loosely held atom.", "The carriers' medians are weighted by the heat that each mode carries, and that of the free path needn't be the product of the other two. These medians follow whichever modes still carry the heat, so more scattering can raise them.", "Branches are counted from the lowest at each wavevector.", "The phonons' mesh has 1,530 wavevectors, and a listed mode's share of the heat is that of all its equivalent wavevectors together. The modes nearest Γ also stand for the longer waves that the mesh misses, so their shares, and those of the lowest frequencies, depend on the mesh.", "Tunnelling between branches is in the conductivity, and is left out of the shares of the heat and of the medians. Tunnelling isn't calculated again for any figure in grains, with one isotope or without four-phonon scattering.", "The grains' walls are taken to scatter every phonon.", "The heat capacity and the diffusivity too are the vibrations' alone.", "The supercells' electrons are smeared by 0.2 eV, which weakens any anomaly that comes from the Fermi surface.", "Wavevectors q are in the reciprocal axes of the conventional cell."], "caution": "Some of these results are doubtful; see the notes after them.", "structure": {"cell": {"a": 2.967, "b": 3.025, "c": 13.155}, "sites": [["V", "2a", 0, 0, 0], ["V", "4j", 0.5, 0, 0.1875], ["B", "4i", 0, 0, 0.4344], ["B", "4j", 0.5, 0, 0.3633]], "relaxed_in": "r²SCAN", "starting_structure": "a calculated one from the Materials Project"}, "values": {"conductivity_W_per_m_K": 42, "conductivity_by_axis_W_per_m_K": {"a": 49, "b": 44, "c": 32}, "isotopically_pure_conductivity_W_per_m_K": 42, "conductivity_in_100_nm_grains_W_per_m_K": 21, "lattice_thermal_diffusivity_mm2_per_s": 9.7, "isochoric_heat_capacity_MJ_per_m3_K": 4.29, "heat_carriers": {"median_free_path_nm": 120, "median_speed_km_per_s": 6.0, "median_lifetime_ps": 17, "percent_of_heat_capacity_that_carries_half_the_heat": 0.96}, "frequency_below_which_heat_is_carried_cm-1": {"50%": 156, "90%": 256}, "percent_of_heat_by_frequency_cm-1": {"0 to 100": 18, "100 to 150": 29, "150 to 200": 27, "200 to 250": 14, "250 to 300": 6, "300 to 350": 2, "over 350": 3}, "percent_of_heat_by_branch": {"1": 34, "2": 24, "3": 32, "4": 3, "5": 2, "6": 1, "7 to 21": 4}, "modes_that_carry_the_most_heat": [{"branch": 3, "at": "q = (1/17, 1/15, 1/3)", "equivalent_wavevectors": 8, "frequency_cm-1": 134, "speed_km_per_s": 9.6, "lifetime_ps": 24, "percent_of_heat": 2.8}, {"branch": 3, "at": "q = (0, 1/15, 0)", "equivalent_wavevectors": 2, "frequency_cm-1": 71, "speed_km_per_s": 9.5, "lifetime_ps": 76, "percent_of_heat": 2.7}, {"branch": 3, "at": "q = (1/17, 0, 0)", "equivalent_wavevectors": 2, "frequency_cm-1": 72, "speed_km_per_s": 11, "lifetime_ps": 56, "percent_of_heat": 2.1}, {"branch": 3, "at": "q = (0, 1/15, 1/3)", "equivalent_wavevectors": 4, "frequency_cm-1": 116, "speed_km_per_s": 9.9, "lifetime_ps": 28, "percent_of_heat": 2.0}, {"branch": 3, "at": "q = (0, 0, 1/3)", "equivalent_wavevectors": 2, "frequency_cm-1": 92, "speed_km_per_s": 11, "lifetime_ps": 30, "percent_of_heat": 1.6}, {"branch": 1, "at": "q = (1/17, 1/15, 1/3)", "equivalent_wavevectors": 8, "frequency_cm-1": 81, "speed_km_per_s": 6.1, "lifetime_ps": 29, "percent_of_heat": 1.4}, {"branch": 3, "at": "q = (2/17, 0, 1/3)", "equivalent_wavevectors": 4, "frequency_cm-1": 160, "speed_km_per_s": 9.2, "lifetime_ps": 30, "percent_of_heat": 1.4}, {"branch": 3, "at": "q = (0, 2/15, 1/3)", "equivalent_wavevectors": 4, "frequency_cm-1": 164, "speed_km_per_s": 8.7, "lifetime_ps": 32, "percent_of_heat": 1.3}], "heat_capacity_weighted_anharmonic_linewidth_percent_of_frequency": 1.1, "cubic_forces_at_classical_thermal_displacements_percent_of_harmonic": 16, "four_phonon_percent_of_heat_carrying_phonons_scattering": 2, "tunnelling_percent_of_conductivity": 1}, "ground_state": {"method": "r²SCAN", "program": "dft", "energy_above_hull_meV_per_atom": 0, "magnetic_order": "none"}, "notes_on_the_results": {"notes": ["Its phonons live so long that scattering by electrons, which is left out, may well dominate. So the conductivity may be several times too high, and fall too fast with temperature.", "The conductivity would be 2% higher without four-phonon scattering, and 1% higher in the relaxation-time approximation.", "Our own correction for the longest sound waves, which phono3py's mesh samples poorly, gives 10% of the conductivity.", "A separate calculation of its harmonic spectrum, by frozen waves, found no imaginary mode at its own wavevectors."]}, "run_times": {"this_property": ["Drawing of randomly displaced supercells: 1 s on 4 vCPUs (AMD EPYC).", "r²SCAN single point, 148 runs: from 5 s (21 atoms, 96 k-points) to 58 s (35 atoms, 150 k-points) on 16 vCPUs, summing to 39 min.", "r²SCAN single point, 4 runs (21 atoms): from 33 s (72 k-points) to 42 s (81 k-points) on 4 vCPUs (Intel Xeon), summing to 2.5 min.", "phono3py and FourPhonon, phonon Boltzmann transport with three-phonon scattering and randomly sampled four-phonon processes, after a fit of force constants to given forces (7 atoms, 1,530 three-phonon q-points): 3.9 min on 16 vCPUs (Intel Xeon).", "Together these used 11 vCPU-hours."]}}